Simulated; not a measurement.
{"series": "HfO2 with 1 Be on cation sites and 1 anion vacancy, in a cell of 32 formula units, as a (111) film", "what_changes": "the strain", "about": "These values are gathered from the members' own records, and the series may have further members that aren't given here. A pair of members is compared in the methods that have both. The methods disagree on it if two put it in opposite orders, each by more than any stated margin, and it's otherwise too close to tell if one is within that margin. Signs are counted likewise. A percentage is null where the mean size is within the margin. Agreement between methods doesn't show that they're right.", "quantities": [{"quantity": "the monoclinic (P2₁/c) phase's energy over that of the polar phase in the film's named orientation, in meV per formula unit"}, {"quantity": "the tetragonal (P4₂/nmc) phase's energy over that of the polar phase in the film's named orientation, in meV per formula unit"}, {"quantity": "the best-oriented polar phase's energy over that of the polar phase in the film's named orientation, in meV per formula unit"}, {"quantity": "the polar phase's gap, in eV", "methods_and_checks": ["DFT, from structures that the learned potential PET-MAD proposed. Each semilocal functional has its own relaxations, and any other method is a single point on those of r²SCAN+rVV10. A film is a bulk cell, strained from its own composition's stress-free polar phase. The gap counts a defect's level. The nearest checks against measurements follow. The HSE06 gap, against a film of Hf0.5Zr0.5O2: 6% too high on 1 value (mark 10%). This met our marks."], "agreement": {"margin": 0.03, "all methods": {"on_each_pair's_order": {"agree": 3, "disagree": 0}}, "r²SCAN against r²SCAN+rVV10": {"on_each_pair's_order": {"agree": 3, "disagree": 0}, "mean_difference": 0.0933, "mean_absolute_difference_as_percent_of_the_mean_size": 2.2}, "PBEsol against r²SCAN+rVV10": {"on_each_pair's_order": {"agree": 3, "disagree": 0}, "mean_difference": -0.433, "mean_absolute_difference_as_percent_of_the_mean_size": 10.1}, "LDA against r²SCAN+rVV10": {"on_each_pair's_order": {"agree": 3, "disagree": 0}, "mean_difference": -0.507, "mean_absolute_difference_as_percent_of_the_mean_size": 11.8}, "HSE06 against r²SCAN+rVV10": {"on_each_pair's_order": {"agree": 3, "disagree": 0}, "mean_difference": 1.18, "mean_absolute_difference_as_percent_of_the_mean_size": 27.6}}}, {"quantity": "the barrier to uniform reversal by the tetragonal structure, in meV per formula unit"}, {"quantity": "the barrier to uniform reversal across the cation planes, in meV per formula unit"}, {"quantity": "the barrier on the lowest free path found, in meV per formula unit"}, {"quantity": "the polarisation that reverses by the tetragonal structure, in μC/cm²", "methods_and_checks": ["DFT, from structures that the learned potential PET-MAD proposed. Each semilocal functional has its own relaxations, and any other method is a single point on those of r²SCAN+rVV10. A film is a bulk cell, strained from its own composition's stress-free polar phase. The nearest checks against measurements follow, for r²SCAN+rVV10. The polarisation by the tetragonal route, against spontaneous ones inferred from Y-doped HfO2 films: 12% off on 3 values (mark 20%). This met our marks. That polarisation, against √3 times the remanent one of (111) HfO2 films with Ce, Y or Zr: 2.1 times as large on 5 values (mark 20%); the changes are 46% off; 2 of 2 go the right way. This missed our marks. A remanent value counts only the part of a film that is polar and switches."], "agreement": {"margin": 0.3, "all methods": {"on_each_pair's_order": {"agree": 3, "disagree": 0}}, "r²SCAN against r²SCAN+rVV10": {"on_each_pair's_order": {"agree": 3, "disagree": 0}, "mean_difference": -2.23, "mean_absolute_difference_as_percent_of_the_mean_size": 4.5}, "PBEsol against r²SCAN+rVV10": {"on_each_pair's_order": {"agree": 3, "disagree": 0}, "mean_difference": 0.267, "mean_absolute_difference_as_percent_of_the_mean_size": 0.5}, "LDA against r²SCAN+rVV10": {"on_each_pair's_order": {"agree": 3, "disagree": 0}, "mean_difference": 3.0, "mean_absolute_difference_as_percent_of_the_mean_size": 6.1}}}, {"quantity": "the polarisation that reverses across the cation planes, in μC/cm²", "methods_and_checks": ["DFT, from structures that the learned potential PET-MAD proposed. Each semilocal functional has its own relaxations, and any other method is a single point on those of r²SCAN+rVV10. A film is a bulk cell, strained from its own composition's stress-free polar phase. The nearest checks against measurements follow, for r²SCAN+rVV10. The polarisation by the tetragonal route, against spontaneous ones inferred from Y-doped HfO2 films: 12% off on 3 values (mark 20%). This met our marks. That polarisation, against √3 times the remanent one of (111) HfO2 films with Ce, Y or Zr: 2.1 times as large on 5 values (mark 20%); the changes are 46% off; 2 of 2 go the right way. This missed our marks. A remanent value counts only the part of a film that is polar and switches."], "agreement": {"margin": 0.3, "all methods": {"on_each_pair's_order": {"agree": 3, "disagree": 0}}, "r²SCAN against r²SCAN+rVV10": {"on_each_pair's_order": {"agree": 3, "disagree": 0}, "mean_difference": 1.4, "mean_absolute_difference_as_percent_of_the_mean_size": 2.0}, "PBEsol against r²SCAN+rVV10": {"on_each_pair's_order": {"agree": 3, "disagree": 0}, "mean_difference": -0.0667, "mean_absolute_difference_as_percent_of_the_mean_size": 0.1}, "LDA against r²SCAN+rVV10": {"on_each_pair's_order": {"agree": 3, "disagree": 0}, "mean_difference": -0.533, "mean_absolute_difference_as_percent_of_the_mean_size": 0.7}}}]}